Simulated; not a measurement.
{"formula": "C10H9BrO2", "space_group": "P-1", "property": "band gap", "method": {"name": "HSE06, without phonons or spin–orbit coupling, but for the values that name the coupling", "program": "dft", "known_error": ""}, "notes": ["Coordinates of k are in the reciprocal axes of the conventional cell."], "values": {"band_gap_eV": 2.81, "gap_type": "indirect", "valence_top_at": "zone-boundary point k = (0, 0.5, −0.5)", "conduction_bottom_at": "zone-boundary point k = (0.5, 0, −0.5)", "least_direct_gap_eV": 2.89, "least_direct_gap_at": "zone-boundary point k = (0.5, 0, −0.5)", "band_gap_with_spin_orbit_eV": 2.81}, "structure": {"cell": {"a": 5.714, "b": 7.629, "c": 10.878, "alpha": 106.1, "beta": 104.34, "gamma": 93.67}, "sites": [["C", "2i", 0.0038, 0.265, 0.0436], ["C", "2i", 0.1737, 0.9316, 0.1871], ["C", "2i", 0.1872, 0.867, 0.0601], ["C", "2i", 0.2227, 0.3416, 0.0124], ["C", "2i", 0.2682, 0.1131, 0.4188], ["C", "2i", 0.2898, 0.7143, 0.582], ["C", "2i", 0.3401, 0.0659, 0.3005], ["C", "2i", 0.365, 0.6687, 0.4667], ["C", "2i", 0.4121, 0.244, 0.5315], ["C", "2i", 0.4347, 0.8437, 0.699], ["H", "2i", 0.0119, 0.8803, 0.2092], ["H", "2i", 0.0962, 0.0446, 0.419], ["H", "2i", 0.117, 0.648, 0.5831], ["H", "2i", 0.1677, 0.4135, 0.9381], ["H", "2i", 0.2239, 0.7988, 0.8084], ["H", "2i", 0.2527, 0.5663, 0.377], ["H", "2i", 0.3187, 0.2307, 0.9705], ["H", "2i", 0.3408, 0.9144, 0.0308], ["H", "2i", 0.3452, 0.4368, 0.1028], ["O", "2i", 0.012, 0.6831, 0.8399], ["O", "2i", 0.3659, 0.8863, 0.8111], ["Br", "2i", 0.3019, 0.3081, 0.6871]], "relaxed_in": "r²SCAN+rVV10", "starting_structure": "a measured one from the Crystallography Open Database"}, "ground_state": {"method": "r²SCAN+rVV10", "program": "dft", "energy_above_hull_meV_per_atom": 214, "band_gap_eV": 2.14, "magnetic_order": "none"}, "notes_on_the_results": {"notes": ["Spin–orbit coupling doesn't change the gap in r²SCAN on this structure, and so is taken not to change HSE06's."]}, "run_times": {"this_property": ["HSE06 single point with band energies (44 atoms, 24 k-points, bands at 5 k-points): 16 s on 32 vCPUs (AMD EPYC).", "r²SCAN single point, 2 runs (44 atoms): 6 s (24 k-points) and 14 s (96 k-points) on 16 vCPUs (AMD EPYC).", "r²SCAN single point with band energies, 3 runs (44 atoms, 24 k-points): from 7 s (bands at 15 k-points) to 19 s (bands at 117 k-points) on 16 vCPUs (AMD EPYC), summing to 39 s.", "r²SCAN+SOC single point with band energies (44 atoms, 24 k-points, with a search for the band edges over many further k-points): 21 s on 16 vCPUs (AMD EPYC).", "Together these used 30 vCPU-minutes.", "Of these, the runs added for a study of the band edges with spin–orbit coupling (methods run: r²SCAN, r²SCAN+SOC) used 21 vCPU-minutes.", "A calculation may also rest on runs that weren't added for it."]}}